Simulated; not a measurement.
{"molecule": "GaCl2(OH2)", "what": "The cross section and rate for the ionisation of aquadichlorogallium by electrons, with its polarisability, in the gas", "formula": "H2Cl2GaO", "ligands": {"OH2": "aqua"}, "about": "Each species is calculated as one molecule in vacuum, in its lowest form found. Molecules are chosen to fill series, and some have never been made.", "series": ["The ions of MCl2(OH2), in the gas", "The ions of Ga(OH2)X2, in the gas", "The ions of GaCl2L (L neutral), in the gas", "The ions of GaClₙ(OH2), in the gas"], "method": {"structure": "The lowest form found of the neutral, a doublet, from starts that the learned potential OrbMol-v2 proposed. It was relaxed in ωB97X-D3(BJ), in PySCF.", "cross_section": "The binary-encounter-Bethe (BEB) model of Kim and Rudd (Phys. Rev. A 50, 3954), a formula with no fitted constant, on the binding and kinetic energies of Hartree–Fock orbitals from PySCF 2.15.1. Those are in def2-TZVP. The level with the largest share (97%) of the orbital that ωB97X-D3(BJ)'s ion lacks is moved to ωB97M-V's vertical ionisation energy, as is any that lies above that, and the others keep Hartree–Fock's energies, which are often too deep. The rates depend strongly on those levels, so they're rougher than the peak. It's the total over all the ions that a collision gives, but leaves out excitation followed by autoionisation. Orbitals of like energies are listed together. Atoms beyond Ne have that basis uncontracted, and SBKJC core potentials, after Huo and Kim (Chem. Phys. Lett. 319, 576). Ionisation from those cores is left out.", "on_G₀W₀'s_levels": "The same sum, on ωB97X-D3(BJ)'s orbitals in that basis, with their binding energies from PySCF's G₀W₀ (density-fitted, by analytic continuation), and with no level moved. Each estimates a band of the photoelectron spectrum, without spin–orbit coupling, though beyond about 20 eV a real band often breaks up into satellites. Levels that DFT puts deeper than 40 eV only keep DFT's energies, and are marked so. A level's make-up is Löwdin's, in the free atoms' orbitals. Each spin has levels of its own, which only roughly stand for the ion's multiplets.", "dipole_and_polarisability": "ωB97M-V without its VV10 term, in PySCF, with all electrons in x2c-TZVPPall and diffuse functions. The polarisability is the electronic part alone, from the dipole in small static fields."}, "checks_against_measurements": ["On 13 measured peak cross sections of main-group molecules (etchants, CO2 and halides of Si, Ga, Ge and Sn), BEB on Hartree–Fock's levels is off by a mean of 1.54 Å² (20.6%), and it misses the limits that were set beforehand (20% in values, 50% in their differences, and 85% of those with the right sign). Its mean signed error is -9.8%, and its largest is 3.71 Å². Its differences between related molecules are 38% off, and 10 of the 11 that are clearly not zero have the right sign. On those 13, BEB on G₀W₀'s levels is off by 22.7%, and misses the limits too. On 7 more (alcohols, oxides of nitrogen and C2H2), which are too few to judge, the two are off by 12.5% and 20.6%, or 16.1% and 19.5% with a rough value for SiMe4.", "The rates, and the cross sections away from the peak, aren't checked.", "On 240 measured photoelectron bands up to 20 eV, of 50 small closed-shell molecules with no metal (matched in order), G₀W₀ is off by a mean of 0.24 eV (1.6%) and at most 1.0 eV, which passes the limit of 3% that was set beforehand. On 58 measured first bands of closed shells, many with heavy atoms, G₀W₀ is off by a mean of 0.15 eV (1.3%) and at most 0.5 eV, which passes the limit of 3% that was set beforehand. Radicals' aren't checked.", "On 16 measured polarisabilities (of hydrides, halides, three metallocenes and OsO4), ωB97M-V is off by a mean of 0.31 Å³ (3.6%), which passes the limit of 6% that was set beforehand, as do its trends. It had no case like this one, so this counts as unchecked."], "vertical_ionisation_energy_eV": {"ωB97M-V": 8.57, "PBE0-D3(BJ)": 8.57, "r²SCAN-D4": 8.64, "B2GP-PLYP-D3(BJ)": 8.53, "CCSD(T)": 8.55}, "Hartree–Fock_orbitals_[binding_eV,kinetic_eV,electrons]": [[9.1, 25.1, 1, "moved to the ionisation energy"], [12.0, 24.8, 2], [12.3, 24.4, 3], [12.5, 24.1, 2], [12.8, 22.5, 1], [13.0, 26.4, 1], [13.7, 26.2, 1], [14.5, 31.8, 1], [15.3, 35.5, 1], [17.4, 53.9, 2], [19.0, 53.5, 2], [22.0, 49.7, 2], [28.5, 28.9, 2], [28.9, 24.3, 2], [33.2, 347.3, 10], [39.4, 72.3, 2], [124.3, 166.7, 6], [180.3, 88.6, 2], [562.1, 794.4, 2]], "BEB_cross_section_Å²": {"10 eV": 0.161, "12 eV": 0.383, "15 eV": 1.78, "20 eV": 4.36, "30 eV": 7.81, "50 eV": 10.7, "70 eV": 11.3, "100 eV": 11.0, "200 eV": 8.83, "500 eV": 5.35, "1000 eV": 3.32}, "its_peak": {"eV": 74, "Å²": 11.3}, "BEB_rate_coefficient_for_Maxwellian_electrons_m³_per_s": {"kT = 2 eV": {"value": 3.1e-16, "with_the_methods'_highest_and_lowest_ionisation_energies": [3e-16, 3.2e-16]}, "kT = 3 eV": {"value": 2.4e-15, "with_the_methods'_highest_and_lowest_ionisation_energies": [2.4e-15, 2.5e-15]}, "kT = 5 eV": {"value": 1.6e-14, "with_the_methods'_highest_and_lowest_ionisation_energies": [1.5e-14, 1.6e-14]}, "kT = 10 eV": {"value": 8e-14, "with_the_methods'_highest_and_lowest_ionisation_energies": [7.9e-14, 8e-14]}}, "on_G₀W₀'s_levels": {"G₀W₀_levels_[binding_eV,kinetic_eV,electrons,make-up]": [[8.6, 27.7, 1, "37% Ga 4s, 32% Cl 3p"], [11.3, 25.6, 2, "99% Cl 3p"], [11.6, 25.0, 2, "99% Cl 3p"], [11.7, 27.7, 2, "88% Cl 3p"], [11.8, 24.0, 1, "92% Cl 3p"], [12.0, 23.5, 1, "88% Cl 3p"], [12.3, 27.7, 1, "87% Cl 3p"], [12.8, 27.7, 1, "88% Cl 3p"], [13.6, 42.2, 1, "46% Cl 3p, 36% O 2p"], [14.0, 46.6, 1, "48% O 2p, 35% Cl 3p"], [15.7, 48.9, 2, "60% O 2p, 20% Cl 3p"], [17.3, 50.0, 2, "66% O 2p"], [20.8, 51.1, 2, "70% O 2p, 27% H 1s"], [24.4, 95.2, 3, "68% Cl 3s, 21% Ga 3d"], [24.8, 105.5, 1, "64% Cl 3s, 25% Ga 3d"], [27.1, 270.5, 4, "77% Ga 3d"], [27.1, 353.1, 6, "100% Ga 3d"], [34.4, 72.2, 2, "70% O 2s, 24% H 1s"], [106.1, 165.6, 6, "100% Ga 3p", "DFT's"], [157.0, 87.9, 2, "100% Ga 3s", "DFT's"], [525.4, 793.8, 2, "100% O 1s", "DFT's"]], "BEB_cross_section_Å²": {"10 eV": 0.144, "12 eV": 0.505, "15 eV": 2.28, "20 eV": 5.12, "30 eV": 8.84, "50 eV": 11.8, "70 eV": 12.4, "100 eV": 12.0, "200 eV": 9.69, "500 eV": 5.92, "1000 eV": 3.69}, "its_peak": {"eV": 72, "Å²": 12.4}, "BEB_rate_coefficient_for_Maxwellian_electrons_m³_per_s": {"kT = 2 eV": 3.7e-16, "kT = 3 eV": 2.9e-15, "kT = 5 eV": 1.8e-14, "kT = 10 eV": 9.1e-14}, "agreement": "Its first level, at 8.62 eV, is 1% above ωB97M-V's vertical ionisation energy. Its peak is 10% above that on Hartree–Fock's levels, and its rate at kT = 3 eV is 20% above theirs."}, "in_ωB97M-V": {"dipole_moment_D": 3.22, "mean_polarisability_Å³": 10.4}, "atoms_in_ωB97X-D3(BJ)_Å": "Ga 0.000 0.000 0.000; Cl 0.111 -2.071 0.714; Cl 1.407 1.384 0.956; O -1.539 0.474 1.457; H -1.130 1.111 2.060; H -1.680 -0.343 1.957", "run_times": ["ωB97X-D3(BJ) relaxations of a neutral species, with its vibrations, and its single points in four functionals and with spin–orbit coupling, and its ions at that structure, its Hartree–Fock orbitals and its dipole in small fields, in PySCF (6 atoms): 651 s on 4 vCPUs (AMD EPYC).", "ωB97X-D3(BJ) single points of a neutral and its cation, with the neutral's Hartree–Fock orbitals and G0W0 levels, in PySCF (6 atoms): 78 s on 4 vCPUs (AMD EPYC)."]}